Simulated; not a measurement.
{"formula": "EuMgPb2", "space_group": "P4/mmm", "property": "relaxed structure and formation energy", "method": {"name": "r²SCAN", "program": "our DFT code", "known_error": "On alloys and other crystals with few anions or none in our tests, it missed measured formation enthalpies by 0.05 eV per atom and volumes by 1.5% on average. Its competing phases and elements may have used any of our builds. Put on one zero, their energies agreed within 0.13 meV per atom in nine of ten, but about one magnetic run in fifty ended in another state."}, "notes": ["A learned potential took the relaxation's first steps, and DFT finished it. No distortion of lower symmetry was looked for, except any that an order of spins or orbitals brings, so the crystal may be unstable against one.", "The values with spin–orbit coupling rest on a further run, with no atom moved and the spins started along c. All the others leave it out. In our tests on six compounds, our DFT code and VASP differed by 0.01 eV per atom on average in the coupling's effect on the formation energy.", "The hull is built from a list of measured and predicted phases of these elements, in the same method. Most of those were relaxed by a learned potential and then loosely by DFT, which in a few left the potential's cell as it was.", "Without spin–orbit coupling, which lowers free atoms of Tl, Pb, Bi and Po, the cohesive energy is too high.", "The states at the Fermi level are averaged over about 0.1 eV.", "Our list of phases has no other structure of this formula, so none was compared.", "r²SCAN puts Eu's filled 4f levels too high, which narrows the gap of a compound of divalent Eu or closes it, and its volume can be 5% too small.", "r²SCAN can choose the wrong magnetic order in a metal."], "values": {"formation_energy_eV_per_atom": -0.455, "energy_above_hull_meV_per_atom": 33, "cohesive_energy_eV_per_atom": 2.84, "band_gap_eV": 0.0, "states_at_fermi_level_per_eV_per_atom": 0.49, "unenhanced_sommerfeld_coefficient_mJ_per_K2_per_mol_of_atoms": 1.15, "density_g_per_cm3": 8.76, "volume_Å3_per_atom": 27.98, "magnetic_order": "antiferromagnetic", "kind_of_order_is_decided_in_this_method": true, "net_moment_μB_per_formula_unit": 0.0, "formation_energy_with_spin_orbit_eV_per_atom": -0.474, "band_gap_with_spin_orbit_eV": 0.0, "states_at_fermi_level_with_spin_orbit_per_eV_per_atom": 0.61, "dimensions_of_bonding": 3, "is_polar": false, "nearest_neighbours_Å": {"Eu–Pb": 3.37, "Mg–Pb": 3.37}, "neighbours": {"Eu": "8 Pb at 3.37 Å and 4 Mg at 3.50 Å", "Mg": "8 Pb at 3.37 Å and 4 Eu at 3.50 Å", "Pb": "4 Eu at 3.37 Å, 4 Mg at 3.37 Å and 4 Pb at 3.50 Å [cuboctahedron]"}, "lowest_mixture_of_other_formulas": [{"formula": "EuMgPb", "space_group": "Pnma", "share_of_atoms": 0.45, "formation_energy_eV_per_atom": -0.591, "structure_is_from": "the Materials Project"}, {"formula": "EuPb3", "space_group": "Pm-3m", "share_of_atoms": 0.4, "formation_energy_eV_per_atom": -0.49, "structure_is_from": "the Materials Project"}, {"formula": "Mg2Pb", "space_group": "Fm-3m", "share_of_atoms": 0.15, "formation_energy_eV_per_atom": -0.173, "structure_is_from": "the Materials Project"}], "energy_above_that_mixture_meV_per_atom": 33}, "structure": {"cell": {"a": 4.943, "c": 4.58}, "sites": [["Eu", "1a", 0, 0, 0], ["Mg", "1c", 0.5, 0.5, 0], ["Pb", "2e", 0, 0.5, 0.5]], "relaxed_in": "r²SCAN", "before_relaxation": {"source": "a calculated one from the Alexandria database", "space_group": "P4/mmm", "cell": {"a": 4.948, "c": 4.639}, "sites": [["Eu", "1a", 0, 0, 0], ["Mg", "1c", 0.5, 0.5, 0], ["Pb", "2e", 0, 0.5, 0.5]]}}, "notes_on_the_results": {"notes": ["The formation energy is relative to distorted bcc Eu (antiferromagnetic in r²SCAN), hcp Mg and fcc Pb.", "The relaxed crystal is itself among the listed phases, one from Alexandria."]}, "run_times": {"relaxation_and_ground_state": ["The learned potential PET-OMat, first guess at the structure, which DFT may not use (4 atoms): 10 s on 4 vCPUs (Intel Xeon).", "Our DFT code, r²SCAN single point, 8 runs (spin-polarised): from 7 s (4 atoms, 5×5×5 k-mesh) to 23 s (8 atoms, 384 k-points) on 4 vCPUs (Intel Xeon), summing to 93 s.", "Our DFT code, r²SCAN relaxation (4 atoms, 320 k-points, spin-polarised, 4 steps): 19 s on 4 vCPUs (Intel Xeon).", "Our DFT code, r²SCAN relaxation (4 atoms, 1,936 k-points, spin-polarised, 4 steps): 18 s on 16 vCPUs (Intel Xeon).", "Our DFT code, r²SCAN single point with band energies (8 atoms, 384 k-points, bands at 113 k-points, spin-polarised): 42 s on 16 vCPUs (AMD EPYC).", "Our DFT code, r²SCAN single point with density of states (8 atoms, 108 k-points, 864-point k-mesh for the density of states, spin-polarised): 27 s on 16 vCPUs (Intel Xeon).", "Our DFT code, r²SCAN+SOC single point with density of states (8 atoms, 108 k-points, 864-point k-mesh for the density of states): 50 s on 16 vCPUs (Intel Xeon).", "Together these used 45 vCPU-minutes."]}}